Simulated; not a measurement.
{"formula": "Y3Ga3AlGe2", "space_group": "P-62m", "property": "orbital make-up of the electronic states", "method": {"name": "r²SCAN, with Löwdin's projections of the states", "program": "our DFT code", "known_error": "In our tests on 61 crystals, our DFT code and VASP agreed within 0.05 eV on a centre and 1 point on a share nine times in ten, but another choice of orbitals often changes a share by 10 to 60% of itself, and typically moves a centre by 0.1 eV, or by 0.3 for an early metal's d and 0.7 for a metal's p."}, "notes": ["Our DFT code projects the states on free atoms' orbitals, made orthogonal by Löwdin's method, and our own script averages over energy, so counts and shares are approximate.", "A shell's centre is the mean energy of the middle 80% of its filled states, over all its element's atoms, and its marks are the means around their 10% and 90% points. Its count includes its share of the bonds, so a formally empty shell has one too.", "Energies are from the Fermi level, and states are counted down to −17 eV. A shell may have gaps between its marks, so its centre is a mean and needn't be a level. Weight in a distant band can pull a mark far out, and the centre too.", "Densities of states are of both spins, and are converged to about 5%, except beside narrow peaks and in dips. Those at the Fermi level are averaged over about 0.1 eV, so beside a steep edge they take in its tail.", "The rest of the states lies in shells that aren't named, such as most elements' outer s, or in no orbital, as between the atoms. Most metals' empty p shells aren't projected on, so their neighbours' counts and shares take in part of that weight.", "The d shell of Y is wide enough to take in part of the neighbours' states, so its weight in the filled states and at the Fermi level can be too high."], "structure": {"cell": {"a": 7.163, "c": 4.109}, "sites": [["Y", "3f", 0.4042, 0, 0], ["Ga", "3g", 0.7541, 0, 0.5], ["Al", "1a", 0, 0, 0], ["Ge", "2d", "1/3", "2/3", 0.5]], "relaxed_in": "r²SCAN", "starting_structure": "a calculated one from the Alexandria database"}, "values": {"filled_shells": {"Y 4d": {"electrons_per_atom": 2.2, "centre_eV": -2.78, "lower_mark_eV": -7.8, "upper_mark_eV": -0.5}, "Ga 4s": {"electrons_per_atom": 1.1, "centre_eV": -6.76, "lower_mark_eV": -10.2, "upper_mark_eV": -1.9}, "Ga 4p": {"electrons_per_atom": 2.1, "centre_eV": -3.82, "lower_mark_eV": -8.8, "upper_mark_eV": -1.0}, "Al 3p": {"electrons_per_atom": 2.0, "centre_eV": -4.33, "lower_mark_eV": -8.9, "upper_mark_eV": -1.7}, "Ge 4s": {"electrons_per_atom": 1.3, "centre_eV": -9.07, "lower_mark_eV": -10.5, "upper_mark_eV": -4.6}, "Ge 4p": {"electrons_per_atom": 2.9, "centre_eV": -3.09, "lower_mark_eV": -6.3, "upper_mark_eV": -1.3}}, "states_at_the_fermi_level_per_eV_per_atom": 0.36, "mean_states_per_eV_per_atom_in_ranges_from_the_fermi_level": {"−1.5 to 0 eV": 0.33, "−0.3 to 0 eV": 0.27, "0 to 0.3 eV": 0.65, "0 to 1.5 eV": 0.65}, "shares_at_the_fermi_level_percent": {"Y 4d": 50, "Ga 4p": 16, "Ga 4s": 8, "Ge 4p": 8, "Al 3p": 5, "Ge 4s": 3, "the rest": 11}, "states_at_the_fermi_level_per_eV_per_atom_of_its_element": {"Y 4d": 0.54, "Ga 4s": 0.091, "Ga 4p": 0.17, "Al 3p": 0.16, "Ge 4s": 0.047, "Ge 4p": 0.12}}, "ground_state": {"method": "r²SCAN", "program": "our DFT code", "energy_above_hull_meV_per_atom": 120, "magnetic_order": "none"}, "notes_on_the_results": {"notes": ["Within 1.5 eV of the Fermi level the density of states, per eV and atom and averaged over about 0.1 eV, is highest (0.96) at +1.30 eV. Within 1.5 eV of the Fermi level it is lowest (0.24) at +0.90 eV."]}, "run_times": {"this_property": ["Our DFT code, r²SCAN single point with density of states (9 atoms, 324 k-points, 1,936-point k-mesh for the density of states): 19 s on 16 vCPUs (AMD EPYC)."]}}